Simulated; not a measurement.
{"formula": "Zr8Fe2Rh", "space_group": "C2/m", "property": "plasma frequency and Fermi velocity", "method": {"name": "r²SCAN", "program": "The DFT code and BoltzTraP2 26.3.1", "known_error": "In our tests on 28 metals, its plasma frequencies missed the measured ones by 13% in the median and were mostly too high, most of all in the magnets Fe and FeSn, at 1.7 and 2.6 times the measured."}, "notes": ["BoltzTraP2 interpolated the bands from 2620 irreducible k-points. The sums over the Fermi surface are at 300 K, without spin–orbit coupling. The plasma frequency is Drude's, unscreened. All electrons are taken to have one mean free path λ, which isn't calculated. Correlations that make electrons heavier are left out.", "These are the figures of the magnetic order that is given, and can change much with that order.", "The remaining notes are on the crystal's structure and ground state.", "r²SCAN puts the magnetic metals Cr, Fe and Co too low in energy beside many of their compounds, so one that has been made can seem unstable, most of all where that element is among its competing phases.", "r²SCAN can give a metal moments that are too large, or that the real one lacks, and can choose the wrong order."], "structure": {"cell": {"a": 16.553, "b": 4.692, "c": 5.984, "beta": 110.15}, "sites": [["Zr", "4i", 0.0941, 0, 0.4836], ["Zr", "4i", 0.1778, 0, 0.0214], ["Zr", "4i", 0.2997, 0, 0.6549], ["Zr", "4i", 0.4696, 0, 0.2242], ["Fe", "4i", 0.3334, 0, 0.2546], ["Rh", "2a", 0, 0, 0]], "relaxed_in": "r²SCAN", "starting_structure": "a calculated one from the Alexandria database"}, "values": {"plasma_frequency_eV": 1.92, "rms_fermi_velocity_1e5_m_per_s": 2.06, "resistivity_times_mean_free_path_1e-16_ohm_m2": 30.5, "lowest_plasma_frequency_eV": 1.36, "highest_plasma_frequency_eV": 2.32, "resistivity_times_mean_free_path_along_best_axis_1e-16_ohm_m2": 23.8, "resistivity_times_mean_free_path_along_worst_axis_1e-16_ohm_m2": 54.7}, "ground_state": {"method": "r²SCAN", "program": "dft", "energy_above_hull_meV_per_atom": 113, "magnetic_order": "antiferromagnetic"}, "notes_on_the_results": {"notes": ["The plasma frequency is 2.32 eV at 11° from c, 1.97 along b and 1.36 at 11° from the normal to the bc plane, with a root mean square of 1.92. On their own k-mesh, these sums have 0.66 states per eV and atom at the Fermi level.", "The resistivity times λ is 23.8 × 10⁻¹⁶ Ω m² at 8° from c, 26.2 along b and 54.7 at 8° from the normal to the bc plane, with a harmonic mean of 30.5."]}, "run_times": {"this_property": ["r²SCAN single point with band energies, 19 runs (22 atoms, 240 k-points, spin-polarised): from 71 s (bands at 54 k-points) to 4.3 min (bands at 320 k-points) on 16 vCPUs (AMD EPYC), summing to 46 min.", "BoltzTraP2, band interpolation and Boltzmann transport, 5 runs (22 atoms, 32 bands): from 3 s (54 irreducible k-points) to 35 s (2,620 irreducible k-points) on 4 vCPUs (Intel Xeon), summing to 52 s.", "Together these used 12 vCPU-hours."]}}